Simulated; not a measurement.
{"material": "C2 Ni₅Ge₃(100) on Pm-3m TmMg(110)", "family": "joints between two conductors", "design": {"substrate": "TmMg", "film": "Ni5Ge3", "fit": 1}, "method": "One abrupt interface between two stoichiometric slabs in vacuum, at 0 K, with the film strained to the substrate. Indices are on the axes of each space group's standard setting. Each crystal was relaxed beforehand in r²SCAN+rVV10 in VASP. The learned potential PET-MAD ranked its faces and endings, and with D3 chose the arrangement, and but for magnetic metals and some other magnets set the film's thinning and inner displacements and each slab's far face, which DFT holds as they are. r²SCAN+rVV10 in our DFT code (PAW, 480 eV, dipole correction) relaxed up to 6 Å on each side of the interface, and the same atoms of each slab alone, for up to three pairs of endings. The values are those of the pair with the highest work of separation less the cost of its two cuts, which is the potential's less what the bare slabs gain in DFT.", "check_against_measurements": {"summary": "The works were compared with published values for 30 pairs. The 6 pairs of solid elements, whose values rest on estimated surface energies, were 0.27 J/m² off (root mean square), but the 24 of a metal on a carbide, nitride or boride, mostly measured as liquid drops and then raised by 28% (the median by which the solid metals' calculated surface energies exceed their liquids' measured surface tensions), were 1.3 J/m² too high on average, and their differences hardly beat predicting none (1.15 against 1.26 J/m²). The work functions of 41 faces, nearly all of elements, were 0.31 eV off, and 0.11 eV too low on average. Works between other compounds, and the distance, are unchecked. About a fifth of the library was added after this comparison: most of its magnets, ordered alloys and semimetals, every crystal of over 24 atoms, and those with Pr, Nd or a noble gas.", "properties": {"work of separation": {"bar": "missed, with an error in a change of 1.18 J/m², against a bar of 0.45 and 1.44 for predicting no change", "least_change_taken_as_resolved": "1.45 J/m²"}, "contact potential": {"bar": "missed, with an error in a change of 0.41 eV, against a bar of 0.30 and 0.82 for predicting no change", "least_change_taken_as_resolved": "0.45 eV"}}}, "known_limit": "Where our DFT code holds a lanthanide's 4f shell in the core, it uses pslibrary's PAW files with an added f projector. That projector was set by agreement with VASP, so a repeat in VASP isn't wholly independent.", "warnings": ["The 4f electrons of Tm are held in the core, as for a trivalent atom, by pslibrary's PAW files with an added f projector that was set by agreement with VASP.", "Nothing tests how far the two crystals would react in time, or whether this interface could be grown. Other faces, endings or oxygen contents can give very different values."], "substrate": {"formula": "TmMg", "space_group": "Pm-3m", "lattice_lengths_A": [3.736, 3.736, 3.736], "face": "(110)", "cells_in_the_ending": 1, "outer_planes_before_relaxing": "TmMg, TmMg at 2.6 Å", "on_the_relaxed_bare_face": "each element's outermost atom lies at a depth of 0.0 Å for Mg and 0.3 Å for Tm", "bare_work_function_eV": 3.83}, "film": {"formula": "Ni5Ge3", "space_group": "C2", "lattice_lengths_A": [10.693, 6.659, 6.286], "face": "(100)", "cells_in_the_ending": 1, "outer_planes_before_relaxing": "Ni₂, Ni₂Ge₂ at 0.8 Å, Ni₂ at 1.6 Å, Ni₂Ge₂ at 2.4 Å", "on_the_relaxed_bare_face": "each element's outermost atom lies at a depth of 0.0 Å for Ni and 0.3 Å for Ge", "note": "The lattice lengths are the unstrained crystal's, and the bare levels the strained film's.", "bare_work_function_eV": 4.84}, "fit": "3 cells of Ni₅Ge₃(100) on 6 of TmMg(110), with [010] along [1-11], in 118.4 Å² and 204 atoms; the film is strained by −2.8% and −2.9% in the plane and +3.4% along its normal", "values": {"work_of_separation_J_per_m2": 3.61, "shortest_distance_across_A": 2.48, "contact_potential_eV": 1.0}, "standard_errors": {}, "definitions": {"work_of_separation_J_per_m2": "The energy to part the interface into two relaxed slabs, with the film still strained.", "shortest_distance_across_A": "The shortest distance between an atom of the substrate and one of the film.", "contact_potential_eV": "The film's work function less the substrate's, on the bare faces that join."}, "search": ["the learned potential PET-MAD, with D3's dispersion, relaxed 48 placings of 3 pairs of endings, and has a work of separation of 3.56 J/m² for this one", "TmMg ends, before relaxing and in one cell of its face, in TmMg, TmMg at 2.6 Å", "Ni₅Ge₃ ends, before relaxing and in one cell of its face, in Ni₂, Ni₂Ge₂ at 0.8 Å, Ni₂ at 1.6 Å, Ni₂Ge₂ at 2.4 Å", "Ni₅Ge₃ is chiral, and the search may have laid it in either hand", "the potential has no spin, and was given Y in place of Tm"], "other_endings": ["in the same DFT with Ni₅Ge₃ ending in Ge, Ni₂ at 0.7 Å, Ni₂Ge₂ at 1.5 Å, Ni₂ at 2.3 Å (the cut goes through a plane of Ge₂, and leaves it partly filled, with Ge), which ranks 0.47 J/m² behind: contact potential +1.03 eV and work of separation 3.04 J/m², with a bare work function of 4.87 eV for Ni₅Ge₃ and Ge–Mg nearest across (its joined cell's furthest atom, of Tm, moved 1.21 Å; less sure, for a rearranged joined cell)", "in the same DFT with Ni₅Ge₃ ending in Ge₂, Ni₂ at 0.7 Å, Ni₂Ge₂ at 1.5 Å, Ni₂ at 2.3 Å, which ranks 0.65 J/m² behind: contact potential +1.12 eV and work of separation 2.95 J/m², with a bare work function of 4.95 eV for Ni₅Ge₃ and Ni–Mg nearest across (its joined cell's furthest atom, of Tm, moved 0.69 Å)"], "bonding": "shortest distance across 2.48 Å (Ni–Mg, the film's atom first); contacts within 1.17 times their covalent radii and 0.7 Å of both atoms' shortest: Ni–Mg 13.5 per nm² at 2.48–2.92 Å, Ni–Tm 19.4 per nm² at 2.49–3.20 Å, Ge–Mg 1.7 per nm² at 2.68–2.75 Å, Ge–Tm 8.4 per nm² at 2.88–3.36 Å", "structure": {"cell_A": [[3.736, 5.284, 0.0], [-14.944, 10.567, 0.0], [0.0, 0.0, 40.32]], "symbols": "Tm Mg Tm Mg Tm Mg Tm Mg Tm Mg Tm Mg Tm Mg Tm Mg Tm Mg Tm Mg Tm Mg Tm Mg Tm Mg Tm Mg Tm Mg Tm Mg Tm Mg Tm Mg Tm Mg Tm Mg Tm Mg Tm Mg Tm Mg Tm Mg Tm Mg Tm Mg Tm Mg Tm Mg Tm Mg Tm Mg Ge Ge Ni Ni Ge Ge Ni Ni Ni Ni Ni Ni Ge Ge Ni Ni Ge Ge Ni Ni Ge Ge Ni Ni Ni Ni Ni Ni Ge Ge Ni Ni Ge Ge Ni Ni Ge Ge Ni Ni Ni Ni Ni Ni Ge Ge Ni Ni Ge Ge Ni Ni Ge Ge Ni Ni Ni Ni Ni Ni Ge Ge Ni Ni Ge Ge Ni Ni Ge Ge Ni Ni Ni Ni Ni Ni Ge Ge Ni Ni Ge Ge Ni Ni Ge Ge Ni Ni Ni Ni Ni Ni Ge Ge Ni Ni Ge Ge Ni Ni Ge Ge Ni Ni Ni Ni Ni Ni Ge Ge Ni Ni Ge Ge Ni Ni Ge Ge Ni Ni Ni Ni Ni Ni Ge Ge Ni Ni Ge Ge Ni Ni Ge Ge Ni Ni Ni Ni Ni Ni Ge Ge Ni Ni", "substrate_atoms": 60, "positions_from_the_learned_potential_A": [[-11.21, 10.56, 7.39], [-9.34, 13.2, 7.24], [-11.21, 13.21, 9.94], [-9.34, 10.57, 10.02], [-11.21, 10.57, 12.68], [-9.34, 13.21, 12.68], [-11.41, 13.07, 15.38], [-9.4, 10.5, 15.59], [-11.44, 10.37, 18.57], [-9.38, 12.94, 17.65], [-3.74, 10.56, 7.39], [-5.61, 7.92, 7.24], [-7.48, 7.92, 9.94], [-5.6, 5.28, 10.02], [-7.47, 5.28, 12.68], [-5.6, 7.93, 12.68], [-7.49, 7.9, 15.29], [-5.44, 5.42, 15.56], [-7.38, 5.5, 18.39], [-5.57, 8.08, 17.91], [-7.47, 10.56, 7.39], [-9.34, 7.92, 7.24], [-7.48, 13.21, 9.94], [-5.6, 10.57, 10.02], [-7.47, 10.57, 12.68], [-9.34, 7.93, 12.68], [-7.5, 13.14, 15.2], [-5.69, 10.57, 15.65], [-7.75, 10.33, 18.62], [-9.52, 7.76, 17.85], [-3.74, 5.27, 7.39], [-1.87, 7.92, 7.24], [-3.74, 7.92, 9.94], [-1.87, 5.28, 10.02], [-3.74, 5.28, 12.68], [-1.87, 7.93, 12.68], [-3.65, 8.08, 15.3], [-1.86, 5.43, 15.35], [-3.4, 5.77, 18.45], [-1.61, 8.42, 17.83], [-11.21, 15.84, 7.39], [-13.08, 13.2, 7.24], [-0.0, 2.64, 9.94], [-13.08, 10.57, 10.02], [0.0, 0.0, 12.68], [1.87, 2.64, 12.68], [-0.04, 2.63, 15.5], [-13.13, 10.38, 15.43], [-11.36, 15.55, 17.97], [1.61, 2.55, 18.49], [-0.0, 5.27, 7.39], [-1.87, 2.63, 7.24], [-0.0, 7.92, 9.94], [1.87, 5.28, 10.02], [0.0, 5.28, 12.68], [-1.87, 2.64, 12.68], [-3.59, 2.75, 15.29], [1.89, 5.24, 15.19], [0.17, 5.59, 17.82], [-1.66, 2.98, 18.67], [2.07, 6.22, 33.07], [-1.14, 6.97, 33.08], [-2.86, 2.86, 32.51], [1.63, 3.92, 32.5], [-0.76, 3.8, 32.16], [-3.54, 5.15, 32.16], [0.28, 5.78, 31.58], [-1.32, 8.8, 31.58], [-1.45, 1.85, 30.71], [-1.93, 6.45, 30.71], [0.64, 3.03, 30.3], [-2.35, 4.08, 30.3], [1.95, 4.94, 29.96], [0.02, 7.5, 29.95], [0.21, 0.78, 29.19], [-0.37, 5.24, 29.19], [-2.62, 5.58, 28.52], [-0.87, 2.78, 28.52], [1.29, 4.07, 27.85], [-3.11, 3.13, 27.84], [3.25, 5.13, 27.12], [0.28, 6.21, 27.12], [0.75, 1.74, 26.87], [-1.08, 4.4, 26.87], [-2.21, 6.49, 26.17], [-1.6, 2.09, 26.14], [-0.21, 7.73, 25.44], [1.65, 5.06, 25.44], [-2.71, 4.35, 25.21], [0.28, 3.28, 25.17], [-0.74, 5.38, 24.5], [-0.02, 1.08, 24.5], [1.44, 6.72, 23.8], [-1.93, 7.31, 23.86], [-3.32, 3.45, 23.15], [0.93, 4.28, 23.07], [-1.36, 4.43, 22.33], [0.69, 2.04, 22.38], [-0.33, 6.5, 22.25], [2.94, 5.58, 22.26], [-1.95, 2.26, 21.42], [-2.67, 6.62, 21.34], [0.19, 3.48, 20.66], [-3.05, 4.29, 20.74], [1.53, 5.32, 20.4], [-0.53, 7.68, 20.24], [-0.22, 1.24, 20.02], [-1.02, 5.43, 20.06], [-7.89, 13.26, 33.07], [-11.1, 14.02, 33.08], [-12.82, 9.91, 32.51], [-8.34, 10.97, 32.5], [-10.72, 10.85, 32.16], [-13.5, 12.2, 32.16], [-9.68, 12.82, 31.58], [3.67, 5.27, 31.58], [-11.42, 8.89, 30.71], [-11.89, 13.5, 30.71], [-9.32, 10.07, 30.3], [-12.31, 11.13, 30.3], [-8.01, 11.99, 29.96], [-9.94, 14.54, 29.95], [-9.75, 7.83, 29.19], [-10.34, 12.29, 29.19], [-12.58, 12.63, 28.52], [-10.83, 9.83, 28.52], [-8.67, 11.11, 27.85], [-13.07, 10.18, 27.84], [-6.71, 12.18, 27.12], [-9.68, 13.25, 27.12], [-9.21, 8.79, 26.87], [-11.04, 11.44, 26.87], [-12.18, 13.53, 26.17], [-11.56, 9.14, 26.14], [-10.18, 14.77, 25.44], [-8.31, 12.11, 25.44], [-12.65, 11.38, 25.17], [-9.7, 10.3, 25.2], [-10.68, 12.49, 24.49], [-10.04, 8.06, 24.51], [-8.51, 13.79, 23.83], [-11.79, 14.44, 23.81], [-13.35, 10.44, 23.05], [-9.04, 11.24, 23.17], [-11.37, 11.65, 22.42], [-9.45, 9.09, 22.45], [-9.83, 13.29, 22.02], [-7.15, 12.5, 22.11], [-11.66, 9.55, 21.46], [-12.31, 13.86, 21.49], [-9.72, 11.06, 20.69], [-12.78, 11.69, 20.58], [-8.32, 12.9, 20.1], [-10.31, 15.07, 20.65], [-9.78, 8.65, 20.17], [-10.88, 13.02, 19.66], [-2.91, 9.74, 33.07], [-6.12, 10.49, 33.08], [-7.84, 6.39, 32.51], [-3.35, 7.44, 32.5], [-5.74, 7.33, 32.16], [-8.52, 8.67, 32.16], [-4.7, 9.3, 31.58], [-6.3, 12.32, 31.58], [-6.44, 5.37, 30.71], [-6.91, 9.98, 30.71], [-4.34, 6.55, 30.3], [-7.33, 7.6, 30.3], [-3.03, 8.47, 29.96], [-4.96, 11.02, 29.95], [-4.77, 4.3, 29.19], [-5.36, 8.76, 29.19], [-7.6, 9.11, 28.52], [-5.85, 6.31, 28.52], [-3.69, 7.59, 27.85], [-8.09, 6.66, 27.84], [-1.73, 8.65, 27.12], [-4.7, 9.73, 27.12], [-4.23, 5.27, 26.87], [-6.06, 7.92, 26.87], [-7.2, 10.01, 26.17], [-6.58, 5.62, 26.14], [-5.19, 11.25, 25.44], [-3.33, 8.59, 25.44], [-7.69, 7.85, 25.18], [-4.72, 6.78, 25.14], [-5.72, 8.88, 24.51], [-5.05, 4.59, 24.44], [-3.53, 10.23, 23.78], [-6.85, 10.9, 23.85], [-8.38, 6.99, 23.06], [-4.15, 7.74, 23.0], [-6.47, 7.98, 22.14], [-4.52, 5.52, 22.22], [-5.31, 9.98, 22.37], [-1.96, 8.84, 22.18], [-6.97, 5.67, 21.43], [-7.59, 10.04, 21.45], [-5.14, 6.97, 20.37], [-7.47, 7.84, 19.87], [-3.47, 8.6, 20.35], [-5.47, 11.65, 20.61], [-5.31, 4.57, 19.96], [-5.63, 9.41, 20.07]], "relaxed_positions_A": [[-11.21, 10.56, 7.39], [-9.34, 13.2, 7.24], [-11.21, 13.21, 9.94], [-9.34, 10.57, 10.02], [-11.21, 10.57, 12.68], [-9.34, 13.21, 12.68], [-11.45, 13.03, 15.43], [-9.37, 10.52, 15.53], [-11.45, 10.38, 18.55], [-9.33, 12.94, 17.6], [-3.74, 10.56, 7.39], [-5.61, 7.92, 7.24], [-7.48, 7.92, 9.94], [-5.6, 5.28, 10.02], [-7.47, 5.28, 12.68], [-5.6, 7.93, 12.68], [-7.49, 7.85, 15.28], [-5.41, 5.39, 15.5], [-7.28, 5.59, 18.38], [-5.5, 8.18, 17.84], [-7.47, 10.56, 7.39], [-9.34, 7.92, 7.24], [-7.48, 13.21, 9.94], [-5.6, 10.57, 10.02], [-7.47, 10.57, 12.68], [-9.34, 7.93, 12.68], [-7.48, 13.17, 15.14], [-5.69, 10.56, 15.62], [-7.86, 10.24, 18.62], [-9.58, 7.67, 17.78], [-3.74, 5.27, 7.39], [-1.87, 7.92, 7.24], [-3.74, 7.92, 9.94], [-1.87, 5.28, 10.02], [-3.74, 5.28, 12.68], [-1.87, 7.93, 12.68], [-3.62, 8.06, 15.25], [-1.9, 5.36, 15.33], [-3.39, 5.84, 18.47], [-1.6, 8.45, 17.78], [-11.21, 15.84, 7.39], [-13.08, 13.2, 7.24], [-0.0, 2.64, 9.94], [-13.08, 10.57, 10.02], [0.0, 0.0, 12.68], [1.87, 2.64, 12.68], [-0.05, 2.6, 15.48], [-13.14, 10.36, 15.37], [-11.31, 15.6, 17.89], [1.65, 2.59, 18.45], [-0.0, 5.27, 7.39], [-1.87, 2.63, 7.24], [-0.0, 7.92, 9.94], [1.87, 5.28, 10.02], [0.0, 5.28, 12.68], [-1.87, 2.64, 12.68], [-3.6, 2.66, 15.23], [1.88, 5.21, 15.18], [0.16, 5.6, 17.77], [-1.66, 3.0, 18.61], [2.07, 6.22, 33.02], [-1.14, 6.97, 33.03], [-2.85, 2.87, 32.46], [1.63, 3.93, 32.45], [-0.75, 3.81, 32.11], [-3.54, 5.15, 32.11], [0.28, 5.78, 31.53], [-1.31, 8.8, 31.53], [-1.45, 1.85, 30.66], [-1.93, 6.46, 30.66], [0.64, 3.03, 30.25], [-2.35, 4.08, 30.25], [1.95, 4.95, 29.91], [0.02, 7.5, 29.9], [0.21, 0.79, 29.14], [-0.37, 5.25, 29.14], [-2.62, 5.59, 28.47], [-0.87, 2.79, 28.47], [1.3, 4.07, 27.8], [-3.1, 3.14, 27.79], [3.25, 5.13, 27.08], [0.28, 6.21, 27.07], [0.75, 1.75, 26.82], [-1.07, 4.4, 26.82], [-2.21, 6.49, 26.12], [-1.6, 2.1, 26.09], [-0.21, 7.73, 25.39], [1.65, 5.07, 25.39], [-2.72, 4.35, 25.15], [0.28, 3.28, 25.13], [-0.74, 5.38, 24.45], [-0.04, 1.08, 24.44], [1.44, 6.72, 23.72], [-1.9, 7.32, 23.77], [-3.37, 3.43, 23.08], [0.93, 4.26, 23.05], [-1.37, 4.41, 22.3], [0.68, 2.03, 22.3], [-0.31, 6.45, 22.19], [2.93, 5.57, 22.18], [-1.98, 2.25, 21.34], [-2.65, 6.72, 21.26], [0.14, 3.51, 20.61], [-2.99, 4.35, 20.67], [1.52, 5.31, 20.29], [-0.51, 7.74, 20.21], [-0.22, 1.24, 19.95], [-1.01, 5.5, 19.97], [-7.89, 13.27, 33.02], [-11.1, 14.02, 33.03], [-12.82, 9.91, 32.46], [-8.33, 10.97, 32.45], [-10.72, 10.85, 32.11], [-13.5, 12.2, 32.11], [-9.68, 12.83, 31.53], [3.67, 5.28, 31.53], [-11.41, 8.89, 30.66], [-11.89, 13.5, 30.66], [-9.32, 10.08, 30.25], [-12.31, 11.13, 30.25], [-8.01, 11.99, 29.91], [-9.94, 14.55, 29.9], [-9.75, 7.83, 29.14], [-10.33, 12.29, 29.14], [-12.58, 12.63, 28.47], [-10.83, 9.83, 28.47], [-8.67, 11.11, 27.8], [-13.07, 10.18, 27.79], [-6.71, 12.18, 27.08], [-9.68, 13.26, 27.07], [-9.21, 8.79, 26.82], [-11.04, 11.44, 26.82], [-12.17, 13.54, 26.12], [-11.56, 9.14, 26.09], [-10.17, 14.77, 25.39], [-8.31, 12.11, 25.39], [-12.66, 11.4, 25.14], [-9.7, 10.32, 25.15], [-10.68, 12.48, 24.45], [-10.03, 8.1, 24.44], [-8.5, 13.78, 23.76], [-11.77, 14.43, 23.73], [-13.36, 10.43, 23.02], [-9.03, 11.26, 23.12], [-11.39, 11.61, 22.37], [-9.41, 9.1, 22.34], [-9.93, 13.32, 22.02], [-7.1, 12.52, 22.09], [-11.72, 9.51, 21.41], [-12.36, 13.85, 21.41], [-9.79, 10.99, 20.65], [-12.77, 11.66, 20.49], [-8.39, 12.82, 20.1], [-10.34, 15.06, 20.55], [-9.87, 8.6, 20.07], [-10.85, 13.01, 19.59], [-2.91, 9.74, 33.02], [-6.12, 10.5, 33.03], [-7.83, 6.39, 32.46], [-3.35, 7.45, 32.45], [-5.74, 7.33, 32.11], [-8.52, 8.68, 32.11], [-4.7, 9.3, 31.53], [-6.29, 12.32, 31.53], [-6.43, 5.37, 30.66], [-6.91, 9.98, 30.66], [-4.34, 6.56, 30.25], [-7.33, 7.61, 30.25], [-3.03, 8.47, 29.91], [-4.96, 11.02, 29.9], [-4.77, 4.31, 29.14], [-5.35, 8.77, 29.14], [-7.6, 9.11, 28.47], [-5.85, 6.31, 28.47], [-3.68, 7.59, 27.8], [-8.09, 6.66, 27.79], [-1.73, 8.66, 27.08], [-4.7, 9.73, 27.07], [-4.23, 5.27, 26.82], [-6.06, 7.92, 26.82], [-7.19, 10.02, 26.12], [-6.58, 5.62, 26.09], [-5.19, 11.25, 25.39], [-3.33, 8.59, 25.39], [-7.69, 7.87, 25.14], [-4.73, 6.8, 25.11], [-5.72, 8.9, 24.47], [-5.04, 4.6, 24.41], [-3.52, 10.24, 23.72], [-6.83, 10.9, 23.78], [-8.38, 6.98, 23.04], [-4.15, 7.73, 22.99], [-6.5, 8.0, 22.08], [-4.48, 5.53, 22.15], [-5.29, 9.96, 22.29], [-2.06, 8.94, 22.18], [-7.0, 5.73, 21.34], [-7.57, 10.13, 21.36], [-5.16, 7.0, 20.31], [-7.49, 7.85, 19.79], [-3.52, 8.65, 20.26], [-5.48, 11.65, 20.53], [-5.31, 4.58, 19.94], [-5.67, 9.45, 19.96]], "largest_force_eV_per_A": 0.031}, "run_times": ["structure search with the learned potential PET-MAD and D3 (204 atoms): 744 s on 16 vCPUs (AMD EPYC).", "r²SCAN+rVV10 relaxation of a slab in our DFT code, 7 runs (60 to 204 atoms): 207 to 3,426 s each on 16 vCPUs (Intel Xeon).", "r²SCAN+rVV10 single point of a slab in our DFT code, 3 runs (204 atoms): 689 to 880 s each on 60 vCPUs (Intel Xeon).", "r²SCAN+rVV10 single point of a slab in our DFT code, 4 runs (60 to 144 atoms): 75 to 398 s each on 16 vCPUs (Intel Xeon)."]}